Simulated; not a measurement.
{"formula": "C25H27N3O4", "space_group": "P1", "property": "spin–orbit splittings at the band edges", "method": {"name": "r²SCAN with spin–orbit coupling", "program": "dft", "known_error": "In our tests on 11 semiconductors with no atom heavier than tellurium, r²SCAN's split-off energies were typically 5% under the measured ones (in Carrier and Wei, arXiv:cond-mat/0403409), while its gaps are usually too narrow, and its spin splittings have had only one test against measurement (Sakano et al., arXiv:1205.3005)."}, "notes": ["The bands, and so the gap, were made self-consistent with spin–orbit coupling, with no atom moved.", "Coordinates of k are in the reciprocal axes of the conventional cell.", "The remaining notes are on the crystal's structure and ground state.", "In a crystal of molecules, the gap in r²SCAN+rVV10 was typically 35 to 45% narrower than by G₀W₀ in our tests."], "values": {"r²SCAN_gap_without_the_coupling_eV": 2.33, "r²SCAN_gap_with_the_coupling_eV": 2.33, "valence_top_at": "near k = (−0.5, 0.04, 0.17)", "conduction_bottom_at": "zone-boundary point k = (0.5, 0, −0.5)", "valence_spin_splitting_meV": 0, "valence_spin_splitting_coefficient_α_eV_Å": "under 0.05", "conduction_spin_splitting_meV": 0, "conduction_spin_splitting_coefficient_α_eV_Å": "under 0.05"}, "structure": {"cell": {"a": 5.416, "b": 9.976, "c": 10.288, "alpha": 97.84, "beta": 100.97, "gamma": 89.32}, "sites": [["C", "1a", 0, 0, 0], ["C", "1a", -0.0058, 0.2642, 0.7664], ["C", "1a", 0.0046, 0.0361, 0.1502], ["C", "1a", 0.0135, 0.5194, 0.1194], ["C", "1a", 0.066, 0.1534, 0.8315], ["C", "1a", 0.0838, 0.6793, 0.973], ["C", "1a", 0.1318, 0.219, 0.3443], ["C", "1a", 0.1497, 0.5625, 0.0304], ["C", "1a", 0.1338, 0.9291, 0.4997], ["C", "1a", 0.174, 0.1522, 0.222], ["C", "1a", 0.18, 0.6777, 0.511], ["C", "1a", 0.2902, 0.3235, 0.4152], ["C", "1a", 0.3053, 0.8076, 0.4936], ["C", "1a", 0.3778, 0.1942, 0.1724], ["C", "1a", 0.4061, 0.7908, 0.3643], ["C", "1a", 0.4944, 0.364, 0.3648], ["C", "1a", 0.5364, 0.2989, 0.2429], ["C", "1a", 0.529, 0.8508, 0.7251], ["C", "1a", 0.6554, 0.2926, 0.8882], ["C", "1a", 0.745, 0.7123, 0.0945], ["C", "1a", 0.7859, 0.3348, 0.797], ["C", "1a", 0.8061, 0.8831, 0.9441], ["C", "1a", 0.81, 0.5946, 0.1507], ["C", "1a", 0.8803, 0.7554, 0.0051], ["C", "1a", 0.9293, 0.1185, 0.9247], ["H", "1a", -0.016, 0.9166, 0.4111], ["H", "1a", 0.0608, 0.9455, 0.1971], ["H", "1a", 0.0287, 0.6492, 0.4253], ["H", "1a", 0.0669, 0.4283, 0.1638], ["H", "1a", 0.0469, 0.9394, 0.5875], ["H", "1a", 0.0958, 0.2972, 0.6951], ["H", "1a", 0.1019, 0.6879, 0.6017], ["H", "1a", 0.1837, 0.9641, 0.9816], ["H", "1a", 0.1915, 0.7109, 0.9032], ["H", "1a", 0.2259, 0.0931, 0.8118], ["H", "1a", 0.2512, 0.3751, 0.5089], ["H", "1a", 0.2395, 0.0215, 0.4993], ["H", "1a", 0.3103, 0.5057, 0.0061], ["H", "1a", 0.2539, 0.7609, 0.2794], ["H", "1a", 0.3171, 0.597, 0.5153], ["H", "1a", 0.4184, 0.1462, 0.0779], ["H", "1a", 0.492, 0.8854, 0.351], ["H", "1a", 0.4916, 0.347, 0.9116], ["H", "1a", 0.548, 0.7122, 0.3666], ["H", "1a", 0.6187, 0.4453, 0.4204], ["H", "1a", 0.5851, 0.7703, 0.1189], ["H", "1a", 0.626, 0.9167, 0.969], ["H", "1a", 0.6945, 0.3277, 0.2016], ["H", "1a", 0.6996, 0.5616, 0.2183], ["H", "1a", 0.8127, 0.0574, 0.1654], ["H", "1a", 0.9136, 0.843, 0.7535], ["H", "1a", 0.9717, 0.1891, 0.3836], ["O", "1a", 0.3366, 0.8619, 0.7723], ["O", "1a", 0.516, 0.5124, 0.7643], ["O", "1a", 0.5382, 0.8329, 0.5949], ["O", "1a", 0.8311, 0.4942, 0.6609], ["N", "1a", 0.7054, 0.4558, 0.7364], ["N", "1a", 0.7254, 0.1864, 0.9504], ["N", "1a", 0.7645, 0.8599, 0.7995]], "relaxed_in": "r²SCAN+rVV10", "starting_structure": "a measured one from the Crystallography Open Database"}, "ground_state": {"method": "r²SCAN+rVV10", "program": "dft", "energy_above_hull_meV_per_atom": 216, "magnetic_order": "none"}, "notes_on_the_results": {"notes": ["Without the coupling, neither edge is a threefold level that lies clear of the other bands, so no split-off energy is given.", "Spins at the valence edge: the band's two branches lie within 1 meV of each other. Near the zone-boundary point k = (0.5, 0, 0) they have no splitting that is linear in k, or one with a coefficient under 0.05 eV Å.", "Spins at the conduction edge: the band's two branches lie within 1 meV of each other. Near the zone-boundary point k = (0.5, 0, −0.5) they have no splitting that is linear in k, or one with a coefficient under 0.05 eV Å."]}, "run_times": {"this_property": ["r²SCAN single point, 2 runs (59 atoms): 18 s (20 k-points) and 27 s (72 k-points) on 16 vCPUs (Intel Xeon).", "r²SCAN single point with band energies, 2 runs (59 atoms, 20 k-points): 27 s (bands at 45 k-points) and 75 s (bands at 107 k-points) on 16 vCPUs (Intel Xeon).", "r²SCAN+SOC single point with band energies (59 atoms, 20 k-points, with a search for the band edges over many further k-points): 2.9 min on 16 vCPUs (Intel Xeon).", "Together these used 86 vCPU-minutes."]}}